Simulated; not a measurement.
{"formula": "TeF6", "space_group": "Pnma", "property": "band gap under pressure", "method": {"name": "r²SCAN+rVV10, from cells of slightly less and more volume with the shape and atoms relaxed, at 0 K", "program": "dft", "known_error": "In our tests of r²SCAN on nine mostly stiff crystals without moments, the gap's dE/d ln V was on average 1.0 eV from the measured one and its dE/dP 7 meV per GPa, though a soft crystal's error per GPa can be many times that."}, "notes": ["Its molecules, chains or layers are only weakly bound to one another, so the modulus, and any slope per GPa, is rough.", "The slopes leave out spin–orbit coupling, which can change them.", "The remaining notes are on the crystal's structure and ground state.", "In a crystal of molecules, the gap in r²SCAN+rVV10 was typically 35 to 45% narrower than by G₀W₀ in our tests."], "caution": "Some of these results are doubtful; see the notes after them.", "structure": {"cell": {"a": 9.298, "b": 8.451, "c": 4.897}, "sites": [["Te", "4c", 0.1268, 0.25, 0.0902], ["F", "4c", 0.0084, 0.25, 0.7903], ["F", "4c", 0.2445, 0.25, 0.3916], ["F", "8d", 0.0152, 0.0964, 0.2496], ["F", "8d", 0.239, 0.0967, 0.9325]], "relaxed_in": "r²SCAN+rVV10", "starting_structure": "a calculated one from the Materials Project"}, "values": {"gap_slope_with_pressure_meV_per_GPa": -61.6, "gap_slope_with_log_volume_eV": 0.85, "least_direct_gap_slope_with_log_volume_eV": 0.85, "hydrostatic_bulk_modulus_GPa": 13.7}, "ground_state": {"method": "r²SCAN+rVV10", "program": "dft", "energy_above_hull_meV_per_atom": 0, "band_gap_eV": 5.6, "band_gap_with_spin_orbit_eV": 5.6, "magnetic_order": "none"}, "notes_on_the_results": {"notes": ["With 2% less and more volume (steps of 0.02 in ln V), and the shape and atoms relaxed, the pressure changes by +0.30 and −0.25 GPa, which is a bulk modulus of 13.7 GPa. Each 1% of volume changes a by 0.36%, b by 0.32% and c by 0.33%.", "The r²SCAN+rVV10 gap changes by −16 meV when squeezed and by +17 meV when stretched, so dE/d ln V is 0.85 eV and dE/dP is −61.6 meV per GPa.", "The gap stays direct, so the least direct gap has nearly the same slope.", "A slope of under 1 eV in the volume is within the method's error, so even its sign is unsure."]}, "run_times": {"this_property": ["r²SCAN+rVV10 relaxation in a fixed cell, 6 runs (28 atoms, 108 k-points): from 17 s (1 step) to 85 s (4 steps) on 16 vCPUs (AMD EPYC), summing to 4.3 min.", "r²SCAN+rVV10 single point with band energies, 3 runs (28 atoms, 24 k-points): from 11 s (bands at 46 k-points) to 42 s (bands at 52 k-points) on 16 vCPUs, summing to 64 s.", "Together these used 86 vCPU-minutes."]}}